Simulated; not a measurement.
{"formula": "MnAs", "space_group": "P6_3/mmc", "property": "surface energy and work function", "of": {"face": "(0 0 0 1)", "termination": "half a plane of As, with Mn at 1.43 Å beneath it as cut"}, "method": {"name": "r²SCAN on a slab", "program": "dft", "known_error": "In our r²SCAN tests on four faces of Fe and Ni, work functions were 0.25 to 1.0 eV too low, and Fe's mean surface energy matched measurement; other magnets' are untested."}, "notes": ["The slab was started in the crystal's magnetic order, and no other was tried at the face.", "The surface stress is rough: in our test on one face of a metal, it went from 0.8 to 1.9 N/m with the mesh and the thickness.", "The moments are sizes, for each element's outermost atoms, however deep those lie. Each is within a sphere whose radius is about 0.4 of its atom's shortest bond, so a change in that bond at the face changes the value by that alone.", "The cut leaves half of one plane on each side, and a face that ends in a whole plane can have very different values.", "The cut breaks 24.7 Mn–As (2.59 Å) and 8.2 Mn–Mn (2.85 Å) bonds per nm², for the two new faces together.", "The slab is bare and stoichiometric. A learned potential (PET-OMat) chose its cut and starting positions, from which r²SCAN relaxed it, with its middle held. A reconstruction may have been missed, and no other thickness was tried.", "The remaining notes are on the crystal's structure and ground state.", "r²SCAN can give a metal moments that are too large, or that the real one lacks, and can choose the wrong order.", "r²SCAN's large moments on Mn made several metals' volumes over 5% too large in our tests."], "values": {"surface_energy_J_per_m2": 1.19, "work_function_eV": 5.03, "tensile_surface_stress_averaged_over_directions_N_per_m": 0.7, "outer_atoms_move_out_from_slab_middle_A": {"As": -0.02}, "moment_within_spheres_of_topmost_atoms_μB": {"Mn": 3.85}, "their_moment_within_spheres_in_the_crystal_μB": {"Mn": 3.72}}, "structure": {"cell": {"a": 3.747, "c": 5.705}, "sites": [["Mn", "2a", 0, 0, 0], ["As", "2c", "1/3", "2/3", 0.25]], "relaxed_in": "r²SCAN", "starting_structure": "a calculated one from the Materials Project", "slab": {"atoms": 16, "thickness_A": 11.4, "surface_cell": {"a": 3.75, "b": 6.49, "gamma": 90.0}}}, "ground_state": {"method": "r²SCAN", "program": "dft", "energy_above_hull_meV_per_atom": 0, "magnetic_order": "ferromagnetic"}, "notes_on_the_results": {"notes": ["Another cut of this face gives 1.26 J/m².", "The remaining notes are on the crystal's structure and ground state.", "The crystal's relaxation began in space group Pnma with 8 atoms in the primitive cell, and ended within 0.03 Å of the higher symmetry of space group P6_3/mmc."]}, "run_times": {"this_property": ["The learned potential PET-OMat, first guess at the structure, which DFT may not use (8 atoms): 10 s on 4 vCPUs (AMD EPYC).", "The learned potential PET-OMat, screening and relaxations of candidate slabs, 3 runs (at most 96 atoms): from 38 s (1 face) to 1.9 min (13 faces) on 16 vCPUs (Intel Xeon), summing to 3.2 min.", "r²SCAN relaxation in a fixed cell, 4 runs (spin-polarised, cell with vacuum): from 40 s (16 atoms, 70 k-points, 4 steps) to 70 s (24 atoms, 50 k-points, 5 steps) on 16 vCPUs, summing to 3.6 min.", "r²SCAN single point, 7 runs (spin-polarised): from 27 s (8 atoms, 1,500 k-points) to 81 s (24 atoms, 105 k-points, cell with vacuum) on 16 vCPUs (AMD EPYC), summing to 5.3 min.", "Together these used 3.2 vCPU-hours.", "These runs were for 4 cuts of its faces together."]}}